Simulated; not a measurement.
{"formula": "SrNiAu11", "space_group": "C2/m", "property": "orbital make-up of the electronic states", "method": {"name": "r²SCAN, with Löwdin's projections of the states", "program": "our DFT code", "known_error": "In our tests on 61 crystals, our DFT code and VASP agreed within 0.05 eV on a centre and 1 point on a share nine times in ten, but another choice of orbitals often changes a share by 10 to 60% of itself, and typically moves a centre by 0.1 eV, or by 0.3 for an early metal's d and 0.7 for a metal's p."}, "notes": ["Our DFT code projects the states on free atoms' orbitals, made orthogonal by Löwdin's method, and our own script averages over energy, so counts and shares are approximate.", "A shell's centre is the mean energy of the middle 80% of its filled states, over all its element's atoms, and its marks are the means around their 10% and 90% points. Its count includes its share of the bonds, so a formally empty shell has one too.", "Energies are from the Fermi level, and states are counted down to −12 eV. A shell may have gaps between its marks, so its centre is a mean and needn't be a level. Weight in a distant band can pull a mark far out, and the centre too.", "Densities of states are of both spins, and are converged to about 5%, except beside narrow peaks and in dips. Those at the Fermi level are averaged over about 0.1 eV, so beside a steep edge they take in its tail.", "The empty d shell of Sr is projected on for the shares, and not for the counts.", "The d shell of Sr is wide enough to take in part of the neighbours' states, so its weight at the Fermi level can be too high.", "These states are calculated without spin–orbit coupling, which would split Au 5d."], "caution": "Some of these results are doubtful; see the notes after them.", "values": {"filled_shells": {"Ni 3d": {"electrons_per_atom": 8.9, "centre_eV": -1.23, "lower_mark_eV": -3.4, "upper_mark_eV": -0.5}, "Au 5d": {"electrons_per_atom": 9.8, "centre_eV": -4.27, "lower_mark_eV": -6.2, "upper_mark_eV": -2.4}}, "states_at_the_fermi_level_per_eV_per_atom": 0.32, "mean_states_per_eV_per_atom_in_ranges_from_the_fermi_level": {"−1.5 to 0 eV": 0.65, "−0.3 to 0 eV": 0.32, "0 to 0.3 eV": 0.31, "0 to 1.5 eV": 0.3}, "shares_at_the_fermi_level_percent": {"Ni 3d": 27, "Au 5d": 21, "Sr 4d": 5, "the rest": 47}, "states_at_the_fermi_level_per_eV_per_atom_of_its_element": {"Sr 4d": 0.22, "Ni 3d": 1.11, "Au 5d": 0.079}}, "structure": {"cell": {"a": 5.6, "b": 13.21, "c": 7.153, "beta": 112.8}, "sites": [["Sr", "2a", 0, 0, 0], ["Ni", "2d", 0, 0.5, 0.5], ["Au", "2c", 0, 0, 0.5], ["Au", "4e", 0.25, 0.25, 0], ["Au", "8j", 0.1005, 0.3937, 0.2209], ["Au", "8j", 0.2012, 0.1685, 0.3569]], "relaxed_in": "r²SCAN", "starting_structure": "a calculated one from the Alexandria database"}, "ground_state": {"method": "r²SCAN", "program": "our DFT code", "energy_above_hull_meV_per_atom": 24, "magnetic_order": "antiferromagnetic"}, "notes_on_the_results": {"notes": ["Within 1.5 eV of the Fermi level the density of states, per eV and atom and averaged over about 0.1 eV, is highest (0.96) at −1.20 eV. Within 1.5 eV of the Fermi level it is lowest (0.27) at +0.75 eV.", "The rest of the states lies in shells that aren't named, such as most elements' outer s, or in no orbital, as between the atoms. At the Fermi level it is so large that the named shells are a poor description. Most metals' empty p shells aren't projected on, so their neighbours' counts and shares take in part of that weight.", "The remaining notes are on the crystal's structure and ground state.", "DFT often gives a metal weak moments that the real one lacks, so this one's may not be real."]}, "run_times": {"this_property": ["Our DFT code, r²SCAN single point with density of states, 4 runs (26 atoms, 845-point k-mesh for the density of states, spin-polarised): from 12 min (147 k-points) to 29 min (484 k-points) on 16 vCPUs (Intel Xeon), summing to 95 min.", "Of these, the runs added for the analysis of the shells (methods run: r²SCAN) used 14 vCPU-hours.", "Of these, the runs added for the analysis of the Fermi level (methods run: r²SCAN) used 11 vCPU-hours.", "A calculation may also rest on runs that weren't added for it."]}}